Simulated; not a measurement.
{"material": "Pm-3m YB₆(111) on P6₃/mmc Nb₂AlC(0001)", "family": "joints between two conductors", "design": {"substrate": "Nb2AlC", "film": "YB6", "fit": 1}, "method": "One abrupt interface between two stoichiometric slabs in vacuum, at 0 K, with the film strained to the substrate. Indices are on the axes of each space group's standard setting. Each crystal was relaxed beforehand in r²SCAN+rVV10 in VASP. The learned potential PET-MAD ranked its faces and endings, and with D3 chose the arrangement, and but for magnetic metals and some other magnets set the film's thinning and inner displacements and each slab's far face, which DFT holds as they are. r²SCAN+rVV10 in our DFT code (PAW, 480 eV, dipole correction) relaxed up to 6 Å on each side of the interface, and the same atoms of each slab alone, for up to three pairs of endings. The values are those of the pair with the highest work of separation less the cost of its two cuts, which is the potential's less what the bare slabs gain in DFT.", "check_against_measurements": {"summary": "The works were compared with published values for 30 pairs. The 6 pairs of solid elements, whose values rest on estimated surface energies, were 0.27 J/m² off (root mean square), but the 24 of a metal on a carbide, nitride or boride, mostly measured as liquid drops and then raised by 28% (the median by which the solid metals' calculated surface energies exceed their liquids' measured surface tensions), were 1.3 J/m² too high on average, and their differences hardly beat predicting none (1.15 against 1.26 J/m²). The work functions of 41 faces, nearly all of elements, were 0.31 eV off, and 0.11 eV too low on average. Works between other compounds, and the distance, are unchecked. About a fifth of the library was added after this comparison: most of its magnets, ordered alloys and semimetals, every crystal of over 24 atoms, and those with Pr, Nd or a noble gas.", "properties": {"work of separation": {"bar": "missed, with an error in a change of 1.18 J/m², against a bar of 0.45 and 1.44 for predicting no change", "least_change_taken_as_resolved": "1.45 J/m²"}, "contact potential": {"bar": "missed, with an error in a change of 0.41 eV, against a bar of 0.30 and 0.82 for predicting no change", "least_change_taken_as_resolved": "0.45 eV"}}}, "warnings": ["Nothing tests how far the two crystals would react in time, or whether this interface could be grown. Other faces, endings or oxygen contents can give very different values."], "substrate": {"formula": "Nb2AlC", "space_group": "P6_3/mmc", "lattice_lengths_A": [3.097, 3.097, 13.922], "face": "(0001)", "cells_in_the_ending": 1, "outer_planes_before_relaxing": "Nb, C at 1.3 Å, Nb at 2.5 Å", "on_the_relaxed_bare_face": "each element's outermost atom lies at a depth of 0.0 Å for Nb, 1.2 Å for C and 4.7 Å for Al", "bare_work_function_eV": 4.83}, "film": {"formula": "YB6", "space_group": "Pm-3m", "lattice_lengths_A": [4.086, 4.086, 4.086], "face": "(111)", "cells_in_the_ending": 1, "outer_planes_before_relaxing": "B₃, Y at 0.5 Å, B₃ at 0.9 Å, B₃ at 2.4 Å", "on_the_relaxed_bare_face": "each element's outermost atom lies at a depth of 0.0 Å for B and 0.7 Å for Y", "note": "The lattice lengths are the unstrained crystal's, and the bare levels the strained film's.", "bare_work_function_eV": 4.42}, "fit": "4 cells of YB₆(111) on 13 of Nb₂AlC(0001), with [01-1] along [7-5-20], in 108.0 Å² and 244 atoms; the film is strained by −3.4% and −3.4% in the plane and +4.7% along its normal", "values": {"work_of_separation_J_per_m2": 3.68, "shortest_distance_across_A": 2.22, "contact_potential_eV": -0.4}, "standard_errors": {}, "definitions": {"work_of_separation_J_per_m2": "The energy to part the interface into two relaxed slabs, with the film still strained.", "shortest_distance_across_A": "The shortest distance between an atom of the substrate and one of the film.", "contact_potential_eV": "The film's work function less the substrate's, on the bare faces that join."}, "search": ["the learned potential PET-MAD, with D3's dispersion, relaxed 32 placings of 2 pairs of endings, and has a work of separation of 3.98 J/m² for this one", "Nb₂AlC ends, before relaxing and in one cell of its face, in Nb, C at 1.3 Å, Nb at 2.5 Å", "YB₆ ends, before relaxing and in one cell of its face, in B₃, Y at 0.5 Å, B₃ at 0.9 Å, B₃ at 2.4 Å"], "other_endings": [], "bonding": "shortest distance across 2.22 Å (B–Nb, the film's atom first); contacts within 1.17 times their covalent radii and 0.7 Å of both atoms' shortest: B–Nb 25.0 per nm² at 2.22–2.88 Å, Y–Nb 2.8 per nm² at 3.07–3.14 Å", "structure": {"cell_A": [[-3.097, 10.727, 0.0], [-7.741, -8.045, 0.0], [0.0, 0.0, 38.4]], "symbols": "Al Nb C Nb Al Nb C Nb Al Nb C Nb Al Nb C Nb Al Nb C Nb Al Nb C Nb Al Nb C Nb Al Nb C Nb Al Nb C Nb Al Nb C Nb Al Nb C Nb Al Nb C Nb Al Nb C Nb Al Nb C Nb Al Nb C Nb Al Nb C Nb Al Nb C Nb Al Nb C Nb Al Nb C Nb Al Nb C Nb Al Nb C Nb Al Nb C Nb Al Nb C Nb Al Nb C Nb Al Nb C Nb Al Nb C Nb B B B Y B B B B B B Y B B B B B B Y B B B B B B Y B B B B B B Y B B B B B B Y B B B B B B Y B B B B B B Y B B B B B B Y B B B B B B Y B B B B B B Y B B B B B B Y B B B B B B Y B B B B B B Y B B B B B B Y B B B B B B Y B B B B B B Y B B B B B B Y B B B B B B Y B B B B B B Y B B B", "substrate_atoms": 104, "positions_from_the_learned_potential_A": [[-6.19, -3.58, 7.05], [-4.65, -4.47, 9.27], [-6.19, -5.36, 10.51], [-6.19, -3.58, 11.76], [-4.64, -4.47, 13.99], [-6.18, -3.56, 16.21], [-6.22, -5.41, 17.47], [-4.63, -4.48, 18.52], [-7.74, -0.9, 7.05], [-6.19, -1.79, 9.27], [-7.74, -2.68, 10.51], [-7.74, -0.89, 11.76], [-6.19, -1.79, 13.99], [-7.71, -0.92, 16.21], [-7.72, -2.68, 17.47], [-6.13, -1.84, 18.84], [-9.29, 1.79, 7.05], [-7.74, 0.89, 9.27], [-9.29, 0.0, 10.51], [-9.29, 1.79, 11.76], [-7.74, 0.89, 13.99], [-9.28, 1.81, 16.2], [-9.29, -0.04, 17.34], [-7.76, 0.81, 18.66], [-4.64, -0.9, 7.05], [-3.1, -1.79, 9.27], [-4.65, -2.68, 10.51], [-4.64, -0.89, 11.76], [-3.1, -1.79, 13.99], [-4.63, -0.88, 16.25], [-4.6, -2.62, 17.49], [-2.95, -1.7, 18.71], [-6.19, 1.79, 7.05], [-4.65, 0.89, 9.27], [-6.19, 0.0, 10.51], [-6.19, 1.79, 11.76], [-4.64, 0.89, 13.99], [-6.18, 1.78, 16.24], [-6.19, -0.03, 17.49], [-4.78, 0.84, 18.86], [-7.74, 4.47, 7.05], [-6.19, 3.57, 9.27], [-7.74, 2.68, 10.51], [-7.74, 4.47, 11.76], [-6.19, 3.58, 13.99], [-7.75, 4.44, 16.21], [-7.78, 2.66, 17.5], [-6.28, 3.56, 18.66], [-3.09, 1.79, 7.05], [-1.55, 0.89, 9.27], [-3.1, 0.0, 10.51], [-3.1, 1.79, 11.76], [-1.55, 0.89, 13.99], [-3.12, 1.79, 16.28], [-3.09, 0.04, 17.55], [-1.43, 0.9, 18.7], [-4.64, 4.47, 7.05], [-3.1, 3.57, 9.27], [-4.65, 2.68, 10.51], [-4.64, 4.47, 11.76], [-3.1, 3.58, 13.99], [-4.66, 4.46, 16.24], [-4.68, 2.67, 17.55], [-3.12, 3.67, 18.73], [-6.19, 7.15, 7.05], [-4.65, 6.26, 9.27], [-6.19, 5.36, 10.51], [-6.19, 7.15, 11.76], [-4.64, 6.26, 13.99], [-6.17, 7.16, 16.22], [-6.13, 5.36, 17.46], [-4.66, 6.25, 18.9], [-7.74, -6.26, 7.05], [-9.29, 3.57, 9.27], [-0.0, 0.0, 10.51], [-7.74, -6.26, 11.76], [-9.29, 3.58, 13.99], [-7.73, -6.25, 16.22], [-10.82, 2.69, 17.43], [-9.32, 3.57, 18.88], [-1.54, 4.47, 7.05], [-7.74, -4.47, 9.27], [-1.55, 2.68, 10.51], [-1.55, 4.47, 11.76], [-7.74, -4.47, 13.99], [-1.54, 4.45, 16.2], [-1.55, 2.71, 17.5], [-7.76, -4.42, 18.67], [-3.09, 7.15, 7.05], [-9.29, -1.79, 9.27], [-3.1, 5.36, 10.51], [-3.1, 7.15, 11.76], [-9.29, -1.79, 13.99], [-3.12, 7.13, 16.2], [-3.13, 5.37, 17.44], [-9.33, -1.84, 18.63], [-1.54, -0.9, 7.05], [-3.1, 8.94, 9.27], [-4.65, 8.05, 10.51], [-1.55, -0.89, 11.76], [-3.1, 8.94, 13.99], [-1.56, -0.88, 16.21], [-4.63, 8.01, 17.47], [-3.05, 8.93, 18.58], [-6.3, 3.5, 31.34], [-7.09, -6.27, 31.35], [-9.07, 0.62, 31.35], [-0.79, -0.72, 30.72], [-7.59, 3.13, 30.49], [-9.22, 3.54, 30.5], [-8.75, 1.92, 30.49], [-9.47, 2.59, 29.05], [-7.82, 2.18, 29.04], [-8.29, 3.82, 29.05], [-9.3, -0.26, 28.61], [-10.66, 2.25, 28.03], [-1.5, -0.02, 28.03], [-4.12, 9.05, 28.03], [-1.73, -0.99, 26.62], [-3.16, 9.33, 26.62], [-0.54, 0.25, 26.62], [-8.52, 2.86, 26.11], [-2.93, -1.4, 25.61], [-10.0, 0.44, 25.56], [-7.92, -6.58, 25.61], [-6.41, 3.47, 24.12], [-6.98, -6.32, 24.16], [-9.06, 0.72, 24.11], [-0.79, -0.76, 23.35], [-7.58, 3.14, 23.0], [-9.25, 3.55, 23.04], [-8.76, 1.89, 22.97], [-9.58, 2.63, 21.56], [-7.82, 2.23, 21.49], [-8.35, 3.87, 21.56], [-9.38, -0.23, 21.43], [-3.14, 10.38, 20.49], [-1.76, -0.14, 20.73], [-4.26, 9.02, 20.59], [-0.88, 2.16, 31.34], [-4.76, 3.12, 31.35], [-3.65, -0.72, 31.35], [-6.21, 0.63, 30.72], [-2.17, 1.79, 30.49], [-3.8, 2.19, 30.5], [-3.34, 0.58, 30.49], [-4.05, 1.25, 29.05], [-2.4, 0.84, 29.04], [-2.87, 2.47, 29.05], [-3.88, -1.6, 28.61], [-5.24, 0.9, 28.03], [-6.92, 1.32, 28.03], [-6.44, -0.34, 28.03], [-7.15, 0.35, 26.62], [-5.49, -0.06, 26.62], [-5.96, 1.59, 26.62], [-3.1, 1.52, 26.11], [-8.33, 0.02, 25.55], [-4.6, -0.97, 25.62], [-5.72, 2.82, 25.6], [-0.89, 2.14, 24.22], [-4.71, 3.08, 24.26], [-3.64, -0.69, 24.25], [-6.23, 0.65, 23.62], [-2.1, 1.74, 23.3], [-3.73, 2.19, 23.39], [-3.3, 0.56, 23.36], [-4.04, 1.25, 22.01], [-2.42, 0.8, 21.88], [-2.83, 2.48, 21.96], [-4.01, -1.41, 21.55], [-5.27, 0.95, 21.12], [-6.61, 1.61, 20.47], [-6.37, -0.15, 20.52], [-4.75, -1.86, 31.34], [-8.64, -0.9, 31.35], [-7.52, -4.74, 31.35], [-2.33, 4.65, 30.72], [-6.04, -2.23, 30.49], [-7.67, -1.83, 30.5], [-7.21, -3.45, 30.49], [-7.92, -2.77, 29.05], [-6.27, -3.18, 29.04], [-6.74, -1.55, 29.05], [-7.75, -5.62, 28.61], [-9.11, -3.12, 28.03], [-3.05, 5.34, 28.03], [-2.57, 3.68, 28.03], [-3.28, 4.38, 26.62], [-1.62, 3.96, 26.62], [-2.09, 5.61, 26.62], [-6.97, -2.5, 26.11], [-4.52, 4.06, 25.62], [-8.41, -4.92, 25.6], [-9.52, -1.22, 25.57], [-4.87, -1.88, 24.17], [-8.59, -0.95, 24.12], [-7.47, -4.64, 24.14], [-2.26, 4.68, 23.49], [-6.06, -2.16, 23.09], [-7.73, -1.79, 23.03], [-7.22, -3.43, 23.06], [-7.94, -2.78, 21.57], [-6.23, -3.12, 21.63], [-6.77, -1.44, 21.59], [-7.89, -5.72, 21.51], [-1.36, 4.73, 20.48], [-3.0, 5.3, 20.53], [-2.58, 3.66, 20.93], [-2.43, 7.52, 31.34], [-3.22, -2.24, 31.35], [-5.2, 4.65, 31.35], [-4.66, -4.74, 30.72], [-3.71, 7.16, 30.49], [-5.35, 7.56, 30.5], [-4.88, 5.94, 30.49], [-5.6, 6.61, 29.05], [-3.94, 6.2, 29.04], [-4.42, 7.84, 29.05], [-5.43, 3.76, 28.61], [-6.79, 6.27, 28.03], [-5.37, -4.04, 28.03], [-7.99, 5.02, 28.03], [-5.6, -5.01, 26.62], [-7.03, 5.3, 26.62], [-4.41, -3.77, 26.62], [-4.65, 6.89, 26.11], [-6.75, -5.34, 25.56], [-6.18, 4.46, 25.56], [-4.14, -2.61, 25.58], [-2.52, 7.51, 24.16], [-3.19, -2.34, 24.16], [-5.19, 4.71, 24.17], [-4.66, -4.74, 23.2], [-3.7, 7.13, 23.12], [-5.38, 7.53, 23.11], [-4.86, 5.89, 23.11], [-5.57, 6.55, 21.66], [-3.88, 6.17, 21.66], [-4.41, 7.84, 21.72], [-5.19, 3.65, 21.54], [-6.73, 6.23, 20.56], [-5.31, -3.92, 20.57], [-8.01, 5.05, 20.48]], "relaxed_positions_A": [[-6.19, -3.58, 7.05], [-4.65, -4.47, 9.27], [-6.19, -5.36, 10.51], [-6.19, -3.58, 11.76], [-4.64, -4.47, 13.99], [-6.19, -3.56, 16.21], [-6.22, -5.4, 17.47], [-4.64, -4.47, 18.55], [-7.74, -0.9, 7.05], [-6.19, -1.79, 9.27], [-7.74, -2.68, 10.51], [-7.74, -0.89, 11.76], [-6.19, -1.79, 13.99], [-7.71, -0.91, 16.22], [-7.73, -2.68, 17.47], [-6.15, -1.84, 18.79], [-9.29, 1.79, 7.05], [-7.74, 0.89, 9.27], [-9.29, 0.0, 10.51], [-9.29, 1.79, 11.76], [-7.74, 0.89, 13.99], [-9.28, 1.81, 16.2], [-9.31, -0.03, 17.37], [-7.76, 0.8, 18.65], [-4.64, -0.9, 7.05], [-3.1, -1.79, 9.27], [-4.65, -2.68, 10.51], [-4.64, -0.89, 11.76], [-3.1, -1.79, 13.99], [-4.62, -0.88, 16.25], [-4.61, -2.63, 17.49], [-2.95, -1.72, 18.73], [-6.19, 1.79, 7.05], [-4.65, 0.89, 9.27], [-6.19, 0.0, 10.51], [-6.19, 1.79, 11.76], [-4.64, 0.89, 13.99], [-6.18, 1.79, 16.24], [-6.19, -0.01, 17.47], [-4.76, 0.84, 18.85], [-7.74, 4.47, 7.05], [-6.19, 3.57, 9.27], [-7.74, 2.68, 10.51], [-7.74, 4.47, 11.76], [-6.19, 3.58, 13.99], [-7.75, 4.45, 16.22], [-7.77, 2.66, 17.5], [-6.28, 3.57, 18.69], [-3.09, 1.79, 7.05], [-1.55, 0.89, 9.27], [-3.1, 0.0, 10.51], [-3.1, 1.79, 11.76], [-1.55, 0.89, 13.99], [-3.12, 1.8, 16.28], [-3.09, 0.02, 17.53], [-1.46, 0.89, 18.7], [-4.64, 4.47, 7.05], [-3.1, 3.57, 9.27], [-4.65, 2.68, 10.51], [-4.64, 4.47, 11.76], [-3.1, 3.58, 13.99], [-4.66, 4.46, 16.25], [-4.68, 2.67, 17.55], [-3.13, 3.65, 18.75], [-6.19, 7.15, 7.05], [-4.65, 6.26, 9.27], [-6.19, 5.36, 10.51], [-6.19, 7.15, 11.76], [-4.64, 6.26, 13.99], [-6.18, 7.16, 16.23], [-6.15, 5.36, 17.47], [-4.66, 6.25, 18.9], [-7.74, -6.26, 7.05], [-9.29, 3.57, 9.27], [-0.0, 0.0, 10.51], [-7.74, -6.26, 11.76], [-9.29, 3.58, 13.99], [-7.75, -6.23, 16.22], [-10.84, 2.7, 17.41], [-9.32, 3.57, 18.82], [-1.54, 4.47, 7.05], [-7.74, -4.47, 9.27], [-1.55, 2.68, 10.51], [-1.55, 4.47, 11.76], [-7.74, -4.47, 13.99], [-1.55, 4.46, 16.22], [-1.55, 2.71, 17.52], [-7.74, -4.42, 18.71], [-3.09, 7.15, 7.05], [-9.29, -1.79, 9.27], [-3.1, 5.36, 10.51], [-3.1, 7.15, 11.76], [-9.29, -1.79, 13.99], [-3.12, 7.13, 16.2], [-3.13, 5.37, 17.45], [-9.35, -1.82, 18.64], [-1.54, -0.9, 7.05], [-3.1, 8.94, 9.27], [-4.65, 8.05, 10.51], [-1.55, -0.89, 11.76], [-3.1, 8.94, 13.99], [-1.57, -0.87, 16.21], [-4.63, 8.03, 17.46], [-3.05, 8.95, 18.59], [-6.3, 3.5, 31.48], [-7.09, -6.27, 31.49], [-9.07, 0.62, 31.49], [-0.79, -0.72, 30.87], [-7.58, 3.13, 30.64], [-9.22, 3.53, 30.64], [-8.75, 1.92, 30.64], [-9.46, 2.59, 29.19], [-7.81, 2.18, 29.19], [-8.29, 3.81, 29.19], [-9.3, -0.26, 28.75], [-10.66, 2.24, 28.17], [-1.5, -0.02, 28.17], [-4.12, 9.05, 28.17], [-1.73, -0.99, 26.76], [-3.16, 9.33, 26.76], [-0.54, 0.25, 26.76], [-8.52, 2.86, 26.25], [-2.93, -1.39, 25.71], [-10.01, 0.44, 25.67], [-7.93, -6.58, 25.71], [-6.41, 3.48, 24.22], [-6.98, -6.32, 24.26], [-9.06, 0.72, 24.21], [-0.79, -0.76, 23.35], [-7.58, 3.17, 23.07], [-9.26, 3.56, 23.1], [-8.77, 1.88, 23.05], [-9.58, 2.61, 21.62], [-7.81, 2.22, 21.58], [-8.37, 3.87, 21.61], [-9.37, -0.26, 21.46], [-3.12, 10.36, 20.51], [-1.75, -0.15, 20.74], [-4.24, 9.01, 20.61], [-0.88, 2.16, 31.48], [-4.76, 3.12, 31.49], [-3.65, -0.72, 31.49], [-6.2, 0.62, 30.87], [-2.17, 1.79, 30.64], [-3.8, 2.19, 30.64], [-3.33, 0.58, 30.64], [-4.05, 1.25, 29.19], [-2.4, 0.84, 29.19], [-2.87, 2.47, 29.19], [-3.88, -1.6, 28.75], [-5.24, 0.9, 28.17], [-6.92, 1.32, 28.17], [-6.44, -0.34, 28.17], [-7.15, 0.35, 26.76], [-5.48, -0.06, 26.76], [-5.96, 1.59, 26.76], [-3.1, 1.52, 26.25], [-8.33, 0.03, 25.66], [-4.6, -0.96, 25.72], [-5.71, 2.81, 25.7], [-0.9, 2.14, 24.31], [-4.71, 3.08, 24.34], [-3.64, -0.68, 24.33], [-6.26, 0.69, 23.5], [-2.09, 1.74, 23.34], [-3.74, 2.21, 23.41], [-3.31, 0.57, 23.41], [-4.05, 1.25, 22.02], [-2.42, 0.78, 21.92], [-2.82, 2.47, 21.97], [-3.98, -1.41, 21.61], [-5.26, 0.94, 21.08], [-6.67, 1.59, 20.52], [-6.39, -0.18, 20.52], [-4.75, -1.86, 31.48], [-8.63, -0.9, 31.49], [-7.52, -4.74, 31.49], [-2.33, 4.65, 30.87], [-6.04, -2.23, 30.64], [-7.67, -1.83, 30.64], [-7.21, -3.45, 30.64], [-7.92, -2.77, 29.19], [-6.27, -3.18, 29.19], [-6.74, -1.55, 29.19], [-7.75, -5.63, 28.75], [-9.11, -3.12, 28.17], [-3.05, 5.34, 28.17], [-2.57, 3.68, 28.17], [-3.28, 4.38, 26.76], [-1.61, 3.96, 26.76], [-2.09, 5.61, 26.76], [-6.97, -2.5, 26.25], [-4.51, 4.06, 25.72], [-8.42, -4.92, 25.7], [-9.52, -1.23, 25.67], [-4.86, -1.89, 24.26], [-8.58, -0.96, 24.22], [-7.47, -4.63, 24.24], [-2.24, 4.64, 23.45], [-6.04, -2.16, 23.14], [-7.72, -1.78, 23.09], [-7.21, -3.45, 23.11], [-7.93, -2.79, 21.64], [-6.22, -3.12, 21.68], [-6.75, -1.45, 21.62], [-7.85, -5.72, 21.56], [-1.33, 4.78, 20.51], [-2.99, 5.29, 20.54], [-2.52, 3.65, 20.91], [-2.43, 7.52, 31.48], [-3.22, -2.24, 31.49], [-5.2, 4.65, 31.49], [-4.66, -4.74, 30.87], [-3.71, 7.16, 30.64], [-5.35, 7.56, 30.64], [-4.88, 5.94, 30.64], [-5.59, 6.61, 29.19], [-3.94, 6.2, 29.19], [-4.42, 7.84, 29.19], [-5.43, 3.76, 28.75], [-6.79, 6.27, 28.17], [-5.37, -4.05, 28.17], [-7.99, 5.02, 28.17], [-5.6, -5.01, 26.76], [-7.03, 5.3, 26.76], [-4.41, -3.78, 26.76], [-4.65, 6.88, 26.25], [-6.75, -5.34, 25.68], [-6.18, 4.46, 25.67], [-4.14, -2.61, 25.68], [-2.52, 7.51, 24.25], [-3.17, -2.35, 24.25], [-5.19, 4.72, 24.27], [-4.65, -4.75, 23.19], [-3.69, 7.13, 23.16], [-5.38, 7.53, 23.14], [-4.86, 5.88, 23.16], [-5.58, 6.52, 21.7], [-3.87, 6.13, 21.7], [-4.4, 7.83, 21.74], [-5.19, 3.67, 21.58], [-6.72, 6.17, 20.58], [-5.32, -3.93, 20.6], [-8.06, 5.03, 20.48]], "largest_force_eV_per_A": 0.043}, "run_times": ["structure search with the learned potential PET-MAD and D3 (244 atoms): 700 s on 16 vCPUs (AMD EPYC).", "r²SCAN+rVV10 relaxation of a slab in our DFT code, 3 runs (104 to 244 atoms): 52 to 521 s each on 16 vCPUs (AMD EPYC, Intel Xeon).", "r²SCAN+rVV10 single point of a slab in our DFT code (244 atoms): 276 s on 60 vCPUs (Intel Xeon).", "r²SCAN+rVV10 single point of a slab in our DFT code, 2 runs (104 to 140 atoms): 69 to 134 s each on 16 vCPUs (AMD EPYC)."]}